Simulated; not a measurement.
{"material": "amorphous Al₀.₉Ga₀.₁O₀.₉₁N₀.₃₉ on GaN", "family": "amorphous insulators on GaN and silicon carbide", "design": {"channel": "GaN", "host": "Al", "guest": "Ga", "share": 0.1, "nitrogen": 0.3}, "what": "one cell of amorphous Al₀.₉Ga₀.₁O₀.₉₁N₀.₃₉", "formula": "Al50Ga6N22O51", "method": "Quenched from the melt with the learned potential PET-MAD, which also gave the vibrations, and relaxed with its cell in r²SCAN (our DFT code). The gap with vibrations is from one snapshot, so its difference from the gap at rest is noisy. A gap is at Γ. It passes over one filled level for every 20 anions, and up to as many empty ones that are spread over fewer than ten atoms. The optical permittivity is from r²SCAN in VASP.", "check_against_measurements": {"summary": "Barriers for holes were compared with 18 photoemission values from three groups, mostly of simple oxides on GaN. A change of insulator within one group's values was 0.63 eV off, against 1.03 eV for predicting no change, but among the metal oxides alone it was hardly better than predicting no change. Barriers for electrons failed the same check (1.6 eV off, no better than no change), and oxynitrides, the interface's own dipole and the other properties are unchecked.", "properties": {"barrier for holes": {"bar": "missed, with an error in a change of 0.63 eV, where 0.5 was allowed and predicting no change gives 1.03", "least_change_taken_as_resolved": "0.65 eV"}}, "failed": {"barrier for electrons": "an error in a change of 1.63 eV, against a bar of 0.50 and 1.60 for predicting no change"}}, "known_limit": "Against 12 measured cases on GaN and SiC, ten of this method's conduction edges were within about 0.8 eV, as often high as low. MgO's was about 3 eV too low, and that of an oxide of Al and Ti 1.5 eV too high. So a change in the barrier for electrons between insulators was no better than predicting none.", "caveats": ["By our own rule, a cell is partly crystallised if its cations' strongest Bragg peak is over half a perfect crystal's. Glassy ones have 0.15 to 0.4 of it, and some lie between.", "The hybrid's gaps of these glasses can miss those of real films by about 2 eV either way. Silica's is 9.9 eV against a measured 8.9 (Afanas'ev and Stesmans, 2000), and MgO's barriers on GaN are 2.3 eV for holes and 0.1 for electrons, against a measured 1.2 and 2.8 (Supardan and colleagues, 2019)."], "quench_ps": 14.1, "partly_crystallised": false, "gap_ev": {"r2scan": 3.026, "hse06": 3.87, "dielectric_dependent_pbe0": 5.002, "dielectric_dependent_pbe0_with_vibrations": 4.934}, "cations": {"Al": {"anions_around": 4.28, "median_bond_angstrom": 1.836}, "Ga": {"anions_around": 4.0, "median_bond_angstrom": 1.919}}, "largest_force_left_ev_angstrom": 0.027, "structure_from_learned_potential": {"lattice_angstrom": [[11.331, 0.0, 0.0], [0.0, 11.331, 0.0], [0.0, 0.0, 11.331]], "sites_fractional": [["N", 0.3069, 0.7989, 0.2351], ["Al", 0.7242, 0.5606, 0.5111], ["Al", 0.2395, 0.2466, 0.7306], ["O", 0.5855, 0.7986, 0.2419], ["O", 0.4963, 0.1749, 0.5786], ["Al", 0.4103, 0.9111, 0.8488], ["Al", 0.7668, 0.6992, 0.7424], ["Al", 0.9964, 0.6789, 0.7855], ["N", 0.3216, 0.151, 0.0726], ["O", 0.7033, 0.0147, 0.2116], ["O", 0.3648, 0.3725, 0.4978], ["Al", 0.2606, 0.0666, 0.4364], ["O", 0.1488, 0.355, 0.662], ["O", 0.7535, 0.5567, 0.669], ["O", 0.0359, 0.5216, 0.0113], ["N", 0.4672, 0.7698, 0.4548], ["N", 0.7663, 0.2605, 0.2224], ["Al", 0.6674, 0.4639, 0.0244], ["Al", 0.3939, 0.3521, 0.3446], ["N", 0.8865, 0.5939, 0.4481], ["Al", 0.0397, 0.6453, 0.5075], ["N", 0.7439, 0.3929, 0.8858], ["N", 0.7442, 0.8706, 0.9995], ["O", 0.492, 0.369, 0.9618], ["O", 0.239, 0.2885, 0.3232], ["Al", 0.474, 0.3312, 0.6058], ["Ga", 0.8086, 0.2407, 0.8954], ["O", 0.0867, 0.6912, 0.1615], ["O", 0.9907, 0.9822, 0.9081], ["Al", 0.2136, 0.3303, 0.5193], ["O", 0.5266, 0.9956, 0.8944], ["O", 0.697, 0.005, 0.7265], ["O", 0.2627, 0.906, 0.4881], ["Al", 0.885, 0.3489, 0.1495], ["O", 0.0975, 0.4129, 0.4508], ["N", 0.1316, 0.7437, 0.8344], ["Al", 0.7004, 0.1425, 0.1288], ["N", 0.2467, 0.1639, 0.5685], ["O", 0.4859, 0.9236, 0.1022], ["Al", 0.7469, 0.3196, 0.5498], ["Al", 0.4475, 0.2638, 0.0606], ["O", 0.9065, 0.0581, 0.3248], ["Al", 0.6749, 0.9893, 0.8886], ["Al", 0.6649, 0.459, 0.7603], ["O", 0.6069, 0.9612, 0.4945], ["O", 0.7728, 0.8319, 0.3879], ["N", 0.733, 0.1685, 0.4947], ["Al", 0.4991, 0.6419, 0.938], ["Al", 0.5611, 0.1159, 0.4471], ["Al", 0.7907, 0.084, 0.6281], ["O", 0.1494, 0.014, 0.3418], ["Al", 0.5108, 0.6419, 0.68], ["Ga", 0.8129, 0.6816, 0.324], ["Al", 0.8277, 0.1843, 0.3588], ["O", 0.6294, 0.35, 0.6506], ["Al", 0.0398, 0.0559, 0.2431], ["O", 0.822, 0.4767, 0.0769], ["O", 0.7247, 0.4167, 0.4235], ["Al", 0.89, 0.4868, 0.9248], ["O", 0.8797, 0.1587, 0.7478], ["O", 0.5945, 0.4426, 0.1654], ["N", 0.8598, 0.6998, 0.1626], ["N", 0.3507, 0.6693, 0.6733], ["Al", 0.41, 0.4418, 0.8465], ["O", 0.5517, 0.5456, 0.5557], ["Al", 0.875, 0.9785, 0.0136], ["O", 0.5349, 0.2728, 0.3596], ["Al", 0.6166, 0.8218, 0.4012], ["Al", 0.5892, 0.9104, 0.6488], ["N", 0.4264, 0.9311, 0.6824], ["Al", 0.6429, 0.8993, 0.1351], ["Al", 0.0765, 0.3223, 0.315], ["O", 0.0272, 0.5809, 0.6583], ["O", 0.4585, 0.6413, 0.0927], ["Ga", 0.4261, 0.059, 0.1765], ["O", 0.2646, 0.5443, 0.1663], ["N", 0.2991, 0.5395, 0.9078], ["O", 0.08, 0.9788, 0.7165], ["O", 0.6574, 0.6465, 0.3927], ["N", 0.9805, 0.4386, 0.2463], ["O", 0.8959, 0.7867, 0.7151], ["N", 0.4144, 0.0486, 0.349], ["O", 0.3754, 0.3496, 0.7264], ["O", 0.3834, 0.3501, 0.177], ["O", 0.9889, 0.4036, 0.8278], ["Al", 0.9855, 0.8046, 0.1863], ["Al", 0.6487, 0.3572, 0.2882], ["N", 0.1328, 0.1926, 0.8564], ["Al", 0.4265, 0.5083, 0.1697], ["Al", 0.197, 0.5121, 0.0269], ["Al", 0.4988, 0.613, 0.4265], ["O", 0.049, 0.8024, 0.5432], ["O", 0.6508, 0.6208, 0.9954], ["O", 0.1819, 0.3526, 0.0403], ["Al", 0.4423, 0.7818, 0.1578], ["Al", 0.8849, 0.9306, 0.4074], ["O", 0.8887, 0.3803, 0.5838], ["O", 0.9469, 0.2725, 0.3934], ["O", 0.982, 0.953, 0.1306], ["O", 0.549, 0.1688, 0.1213], ["O", 0.9967, 0.8483, 0.3341], ["Ga", 0.3786, 0.0842, 0.6507], ["O", 0.4402, 0.51, 0.3268], ["Ga", 0.3588, 0.8048, 0.5888], ["Ga", 0.3789, 0.8765, 0.3594], ["Al", 0.2143, 0.6661, 0.2545], ["Al", 0.2638, 0.1107, 0.9251], ["O", 0.4083, 0.7624, 0.8949], ["N", 0.8606, 0.6414, 0.8781], ["Al", 0.2779, 0.6733, 0.817], ["N", 0.1607, 0.6709, 0.4028], ["Al", 0.9797, 0.8896, 0.6413], ["O", 0.0825, 0.2007, 0.1992], ["Al", 0.2317, 0.2587, 0.1575], ["Al", 0.0106, 0.4253, 0.6743], ["Al", 0.9325, 0.4347, 0.4218], ["Al", 0.9753, 0.5717, 0.1497], ["N", 0.6269, 0.7618, 0.6947], ["N", 0.5332, 0.5419, 0.8076], ["O", 0.2597, 0.9563, 0.9014], ["O", 0.9344, 0.2799, 0.0128], ["O", 0.3476, 0.1477, 0.7998], ["Al", 0.1373, 0.8323, 0.4147], ["N", 0.7645, 0.1036, 0.9778], ["Al", 0.7818, 0.7082, 0.0103], ["O", 0.8885, 0.9823, 0.5571], ["Al", 0.0161, 0.0968, 0.7986], ["Al", 0.0676, 0.3161, 0.9386], ["Al", 0.1224, 0.8973, 0.8538]]}, "structure_after_r2scan": {"lattice_angstrom": [[11.13, -0.008, -0.1], [-0.008, 11.56, -0.12], [-0.1, -0.12, 11.295]], "sites_fractional": [["N", 0.3066, 0.7952, 0.236], ["Al", 0.7217, 0.5636, 0.5127], ["Al", 0.2381, 0.2391, 0.729], ["O", 0.5868, 0.8042, 0.2402], ["O", 0.5002, 0.1667, 0.5809], ["Al", 0.4108, 0.9067, 0.8499], ["Al", 0.7645, 0.6965, 0.7463], ["Al", 0.996, 0.676, 0.7884], ["N", 0.3166, 0.1542, 0.0746], ["O", 0.7035, 0.0199, 0.2101], ["O", 0.3658, 0.3717, 0.502], ["Al", 0.2643, 0.0696, 0.4321], ["O", 0.1482, 0.3479, 0.664], ["O", 0.7529, 0.5567, 0.671], ["O", 0.0351, 0.5244, 0.013], ["N", 0.4675, 0.7747, 0.4535], ["N", 0.7683, 0.2605, 0.2197], ["Al", 0.666, 0.4644, 0.0245], ["Al", 0.3939, 0.3592, 0.3474], ["N", 0.8859, 0.594, 0.4524], ["Al", 0.0473, 0.6288, 0.5116], ["N", 0.7406, 0.391, 0.8843], ["N", 0.7441, 0.8708, 0.9997], ["O", 0.4876, 0.3741, 0.9665], ["O", 0.2346, 0.3013, 0.3249], ["Al", 0.4706, 0.3175, 0.608], ["Ga", 0.8049, 0.2396, 0.8934], ["O", 0.0869, 0.6912, 0.165], ["O", 0.9911, 0.983, 0.9094], ["Al", 0.2121, 0.3301, 0.5202], ["O", 0.526, 0.9946, 0.8958], ["O", 0.6981, 0.0012, 0.7256], ["O", 0.2547, 0.9095, 0.4789], ["Al", 0.8888, 0.3486, 0.1483], ["O", 0.0926, 0.4206, 0.4613], ["N", 0.1305, 0.7451, 0.8415], ["Al", 0.7001, 0.1431, 0.1258], ["N", 0.2491, 0.1635, 0.5673], ["O", 0.4805, 0.9246, 0.1031], ["Al", 0.7443, 0.3182, 0.547], ["Al", 0.4443, 0.2672, 0.0619], ["O", 0.9139, 0.062, 0.3269], ["Al", 0.6759, 0.9872, 0.8866], ["Al", 0.6641, 0.4593, 0.7577], ["O", 0.6139, 0.9574, 0.4975], ["O", 0.7809, 0.8334, 0.3838], ["N", 0.7335, 0.1669, 0.4914], ["Al", 0.4933, 0.6366, 0.9401], ["Al", 0.5647, 0.108, 0.4482], ["Al", 0.7889, 0.0786, 0.624], ["O", 0.1705, 0.0469, 0.314], ["Al", 0.508, 0.6417, 0.6812], ["Ga", 0.8164, 0.6809, 0.3264], ["Al", 0.8297, 0.1846, 0.3562], ["O", 0.6256, 0.3525, 0.6444], ["Al", 0.0427, 0.0686, 0.2361], ["O", 0.8232, 0.4757, 0.0771], ["O", 0.7293, 0.417, 0.4215], ["Al", 0.8907, 0.4859, 0.9256], ["O", 0.8769, 0.1556, 0.7448], ["O", 0.5952, 0.4441, 0.1668], ["N", 0.8605, 0.7027, 0.1653], ["N", 0.3455, 0.674, 0.6715], ["Al", 0.4083, 0.4411, 0.8452], ["O", 0.554, 0.5564, 0.5525], ["Al", 0.8754, 0.978, 0.0143], ["O", 0.5342, 0.2786, 0.36], ["Al", 0.6212, 0.8216, 0.3998], ["Al", 0.5898, 0.9045, 0.6487], ["N", 0.4248, 0.9283, 0.6822], ["Al", 0.6419, 0.9031, 0.1346], ["Al", 0.0735, 0.3332, 0.3181], ["O", 0.0312, 0.5755, 0.6642], ["O", 0.4579, 0.6402, 0.0963], ["Ga", 0.4241, 0.0622, 0.1761], ["O", 0.2642, 0.5428, 0.1639], ["N", 0.301, 0.5436, 0.9059], ["O", 0.0782, 0.9713, 0.7172], ["O", 0.6585, 0.6514, 0.3915], ["N", 0.977, 0.4449, 0.2503], ["O", 0.894, 0.7829, 0.719], ["N", 0.4231, 0.0465, 0.3507], ["O", 0.3753, 0.3416, 0.73], ["O", 0.3811, 0.3521, 0.1792], ["O", 0.9892, 0.4025, 0.8275], ["Al", 0.9913, 0.8079, 0.1893], ["Al", 0.6486, 0.356, 0.286], ["N", 0.1313, 0.1876, 0.8529], ["Al", 0.4278, 0.5079, 0.1702], ["Al", 0.1966, 0.5118, 0.0229], ["Al", 0.4971, 0.62, 0.4248], ["O", 0.0506, 0.7858, 0.5506], ["O", 0.6494, 0.6185, 0.9965], ["O", 0.1835, 0.3545, 0.0331], ["Al", 0.4402, 0.7823, 0.1538], ["Al", 0.892, 0.9353, 0.4037], ["O", 0.8848, 0.3804, 0.5862], ["O", 0.946, 0.2775, 0.3939], ["O", 0.9826, 0.954, 0.133], ["O", 0.547, 0.1712, 0.1194], ["O", 0.0141, 0.8592, 0.3377], ["Ga", 0.3803, 0.0791, 0.6529], ["O", 0.4377, 0.5132, 0.3288], ["Ga", 0.3574, 0.8045, 0.5858], ["Ga", 0.3796, 0.8801, 0.3565], ["Al", 0.2172, 0.6628, 0.2549], ["Al", 0.2644, 0.1085, 0.9245], ["O", 0.4098, 0.7617, 0.8982], ["N", 0.8595, 0.639, 0.8803], ["Al", 0.2761, 0.6751, 0.8174], ["N", 0.1664, 0.659, 0.405], ["Al", 0.9772, 0.8795, 0.6406], ["O", 0.0703, 0.2162, 0.1933], ["Al", 0.2263, 0.2649, 0.157], ["Al", 0.0116, 0.4228, 0.6743], ["Al", 0.9203, 0.4355, 0.4227], ["Al", 0.9726, 0.5731, 0.1513], ["N", 0.6243, 0.7604, 0.6984], ["N", 0.5305, 0.5405, 0.8052], ["O", 0.2614, 0.9565, 0.9014], ["O", 0.9327, 0.2821, 0.008], ["O", 0.3488, 0.1446, 0.8006], ["Al", 0.1392, 0.8111, 0.426], ["N", 0.7658, 0.1026, 0.9761], ["Al", 0.7803, 0.7089, 0.0118], ["O", 0.8909, 0.9773, 0.5565], ["Al", 0.0131, 0.0905, 0.7964], ["Al", 0.0669, 0.3116, 0.9325], ["Al", 0.1212, 0.8963, 0.8561]]}, "run_times": ["r²SCAN and HSE06 on the channel's crystal in our DFT code (4 atoms): 11 s on 16 vCPUs (Intel Xeon).", "melt, quench and vibrations of the glass with PET-MAD, 6 runs (129 atoms): 2,273 to 2,385 s each on 4 vCPUs (AMD EPYC).", "r²SCAN relaxation of the glass in our DFT code, 6 runs (129 atoms): 110 to 417 s each on 16 vCPUs (AMD EPYC, Intel Xeon).", "levels of the glass in our DFT code, once with HSE06 and twice with dielectric-dependent PBE0, 6 runs (129 atoms): 195 to 565 s each on 16 vCPUs (Intel Xeon).", "melt and quench of the insulator on the channel with PET-MAD, 10 runs (314 atoms): 904 to 1,890 s each on 16 vCPUs (AMD EPYC, Intel Xeon).", "r²SCAN relaxation of the stack in our DFT code, 10 runs (404 atoms): 297 to 702 s each on 16 vCPUs (AMD EPYC, Intel Xeon)."]}